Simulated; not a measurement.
{"formula": "BaPd2S4", "space_group": "P2_1/m", "property": "point defect", "of": {"defect": "Ba vacancy"}, "method": {"name": "r²SCAN supercell at one k-point, searched from several starting structures in PBEsol, corrected for its size, and set against HSE06's band edges", "program": "VASP 6.6.1, with our DFT code for the band edges and the permittivity, and pydefect 0.10.1 for the correction", "known_error": "This sort of defect wasn't checked systematically, but donors' levels deeper than 0.1 eV were 0.4 eV from measured ones on average, and anion vacancies' 0.6 eV; formation energies were 0.5 eV off for Schottky and Frenkel pairs, nearly all in halides, and a like calculation of neutral oxygen vacancies was 0.8 eV off."}, "notes": ["Charges from +2 to −2 were calculated, in a supercell of 56 atoms whose images lie 10.5 Å apart. There, at one mean-value k-point, away from Γ, VASP relaxed ten defect structures with PBEsol, and then, with r²SCAN, the best at each charge that the defect held. A relaxation stops, often at its first step in the second functional, once it is predicted to gain under 4 meV more in the first or 8 meV in the second, and that gain is counted. One that runs out of steps may have up to 50 meV left. The size correction (after Kumagai and Oba) uses a static permittivity of 12.5 to 15.5 by axis.", "This method has missed carriers that trap themselves on low-spin Co in its oxides, so it may miss one on Pd here, and a level near a band edge may in truth be deeper.", "Two or more of the vacancy's holes can bond the anions around it in many ways, and the search began from few of those. In our tests on cations' vacancies a wider one lowered some states by over 1 eV, and changed the stable charges of 25 of 38, mostly by adding a positive one low in the gap. So at the charges that hold that many holes the energy may be too high, and a stable charge or a level may be missing or wrong. Whether a charge more positive than −1 is stable isn't known, since that turns on an energy that this method can't give."], "caution": "Some of these results are doubtful; see the notes after them.", "values": {"host_band_gap_eV": 1.78, "stable_charges": [-1, -2], "further_charges_may_be_stable": true, "transition_levels": [{"charges": "-1/-2", "above_valence_band_eV": null, "below_conduction_band_eV": null}], "formation_energy_with_fermi_level_at_valence_band_top_eV": {"-1": null, "-2": 3.29}, "formation_energy_with_fermi_level_in_mid_gap_eV": 1.51, "growth_for_these_energies": {"favours_the_defect": "most", "chemical_potentials_from_elements_at_0_K_eV": {"Ba": -4.99}, "in_equilibrium_with": ["solid PdS₂ from the Materials Project"]}, "opposite_growth": {"chemical_potentials_from_elements_at_0_K_eV": {"Ba": -4.52}, "in_equilibrium_with": ["solid PdS from the Materials Project", "solid BaS from the Materials Project"], "adds_to_formation_energy_eV": 0.47}}, "structure": {"cell": {"a": 6.753, "b": 6.82, "c": 7.269, "beta": 110.05}, "sites": [["Ba", "2e", 0.285, 0.25, 0.4945], ["Pd", "2a", 0, 0, 0], ["Pd", "2e", 0.517, 0.25, 0.0109], ["S", "2e", 0.0263, 0.25, 0.7876], ["S", "2e", 0.7964, 0.25, 0.5094], ["S", "4f", 0.3675, 0.0046, 0.1443]], "relaxed_in": "r²SCAN", "starting_structure": "a calculated one from the Materials Project"}, "ground_state": {"method": "r²SCAN", "program": "our DFT code", "energy_above_hull_meV_per_atom": 0, "magnetic_order": "none"}, "notes_on_the_results": {"notes": ["Aligned by the mean electrostatic potential, HSE06's valence-band top lies 0.50 eV below r²SCAN's, and its conduction-band bottom 0.21 eV above r²SCAN's, whose gap is 1.07 eV with the supercell's settings. Unless it is said below, a deep level stays put while those edges move, so its depth changes by that edge's shift.", "The level (−1/−2) isn't settled: at a charge of −1, its hole might trap itself in so polar a crystal, and no distortion that would trap it was calculated. At a charge of 0 the hole has a wide orbital made of the band's own states, so that hole's energy is counted from the valence-band top, and moves with it from r²SCAN to HSE06.", "At a charge of 0, its 9 nearest S (at first 3.18 to 3.45 Å away) move about 0.05 Å outwards, and its 3 nearest Pd (at first 3.54 to 3.85 Å away) move about 0.05 Å inwards. At a charge of −2, its 9 nearest S (at first 3.18 to 3.45 Å away) move about 0.05 Å outwards, and its 3 nearest Pd (at first 3.54 to 3.85 Å away) move by under 0.05 Å on average.", "These further numbers aren't settled. A state at a charge of −1 isn't counted, since a carrier might trap itself more deeply. If it is counted, then by r²SCAN's own states, at 0, −1 and −2, (0/−1) lies 0.00 eV above the valence-band top, and (−1/−2) lies 0.31 eV above the valence-band top. A carrier in a wide orbital is counted from its band edge there, and moves with it from r²SCAN to HSE06. The energy of so spread a hole depends on the cell. At its one k-point, the perfect crystal's highest filled level lies 0.14 eV below the valence-band top.", "These numbers aren't settled, and are only for information. With the Fermi level at the valence-band top, the formation energy came out at 2.98 eV at a charge of 0 and 3.04 eV or less at −1. A bound isn't a run's energy, but that of the next charge with a weakly bound carrier added.", "With the Fermi level less than 0.14 eV below the conduction-band bottom its energy is below zero, so it would form until it had pushed the Fermi level back.", "The remaining notes are on the crystal's structure and ground state.", "At its size, the gap in r²SCAN is typically 20 to 40% too narrow, by our tests, and can be under half the real one."]}, "run_times": {"this_property": ["Our DFT code, r²SCAN single point (14 atoms, 36 k-points): 8 s on 4 vCPUs (AMD EPYC).", "Our DFT code, HSE06 single point with band energies (14 atoms, 48 k-points, bands at 3 k-points): 3.5 min on 16 vCPUs (AMD EPYC).", "Our DFT code, r²SCAN single point with band energies (14 atoms, 72 k-points, bands at 4 k-points): 13 s on 4 vCPUs (AMD EPYC).", "Our DFT code, r²SCAN DFPT Γ-point phonons, permittivity and Born charges with their ground state (14 atoms, 72 k-points, further k-points of its own for the field's response): 58 s on 16 vCPUs (AMD EPYC).", "pydefect, finite-size charge corrections, 10 runs: 2 s each on 4 vCPUs (AMD EPYC), summing to 20 s.", "Its runs, timed or not, include those on the perfect crystal, and any on an element, but not those behind its hull of competing phases."]}}